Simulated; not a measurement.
{"formula": "Rb3Ca2H7", "space_group": "I4/mmm", "property": "band gap", "method": {"name": "HSE06, without phonons or spin–orbit coupling, but for the values that name the coupling", "program": "dft", "known_error": "In our tests on crystals other than halides to which it gave 4 to 6 eV, HSE06 missed 14 measured band gaps by 0.4 eV on average, nearly always too narrow, and 28 edges of absorption by as much, either way."}, "notes": ["Coordinates of k are in the reciprocal axes of the conventional cell."], "structure": {"cell": {"a": 4.498, "c": 23.778}, "sites": [["Rb", "2a", 0, 0, 0], ["Rb", "4e", 0, 0, 0.1862], ["Ca", "4e", 0, 0, 0.4045], ["H", "2b", 0, 0, 0.5], ["H", "4e", 0, 0, 0.3081], ["H", "8g", 0, 0.5, 0.0949]], "relaxed_in": "r²SCAN", "starting_structure": "a calculated one, made by putting other elements into a structure from the Materials Project or the Crystallography Open Database and relaxing it with the learned potential PET-OMat"}, "values": {"band_gap_eV": 4.36, "gap_type": "direct", "valence_top_at": "zone-boundary point k = (0.5, 0, 0.5)", "conduction_bottom_at": "zone-boundary point k = (0.5, 0, 0.5)", "least_direct_gap_eV": 4.36, "band_gap_with_spin_orbit_eV": 4.36}, "ground_state": {"method": "r²SCAN", "program": "dft", "energy_above_hull_meV_per_atom": 6, "band_gap_eV": 3.7, "magnetic_order": "none"}, "notes_on_the_results": {"notes": ["The valence bands are as high at a point near k = (0.44, 0, 0.94), to within 0.01 eV.", "Spin–orbit coupling doesn't change the gap in r²SCAN on this structure, and so is taken not to change HSE06's."]}, "run_times": {"this_property": ["HSE06 single point with band energies (12 atoms, 25 k-points, bands at 5 k-points): 8 s on 16 vCPUs (Intel Xeon).", "r²SCAN+SOC single point with band energies (12 atoms, 49 k-points, with a search for the band edges over many further k-points): 5 s on 16 vCPUs (AMD EPYC).", "Together these used 3.5 vCPU-minutes.", "Of these, the runs added for a study of the band edges with spin–orbit coupling (methods run: r²SCAN+SOC) used 80 vCPU-seconds.", "A calculation may also rest on runs that weren't added for it."]}}